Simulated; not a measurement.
{"formula": "AgIrF5", "space_group": "C2/c", "property": "dielectric response", "method": {"name": "r²SCAN finite displacements for the vibrations and the Born charges, by forces and Berry phases, and HSE06 perturbation theory for the electronic permittivity, at 0 K, in its magnetic order", "program": "dft", "known_error": "In our tests of this method on magnetic insulators in which HSE06 gave a value, most of them with a U, the electronic permittivity was typically 5% from the measured one (12 crystals, whose mean errors reached 10%), and the static one typically 7% (15, many measured at room temperature, whose mean errors reached 21%), but no tested crystal had a moment on a 4d or 5d metal."}, "notes": ["Perturbation theory here doesn't take r²SCAN with spin, so the electronic permittivity is HSE06's, on the same structure.", "The indices and the reflectance, at normal incidence, hold well below the gap and above the vibrations, and the polarisability is by Clausius and Mossotti's relation. A single permittivity is a mean over directions, and the single index and the reflectance follow from the mean electronic permittivity. The principal indices are listed lowest first, and the birefringence is their spread.", "Tensors have x along a and y in the plane of a and b, and a Born tensor is that of the atom at its site's listed position, with a row for each direction of the field. An element's sites are numbered in the structure's order.", "The listed frequencies are harmonic, at Γ and transverse, with each degenerate set given once. Stability away from Γ wasn't calculated.", "The values leave out spin–orbit coupling.", "The remaining notes are on the crystal's structure and ground state.", "The magnetic orders were compared without spin–orbit coupling, which is strong on Ir, and can change which is lowest.", "r²SCAN can choose the wrong magnetic order, or give one to a crystal that really has none."], "caution": "Some of these results are doubtful; see the notes after them.", "structure": {"cell": {"a": 8.823, "b": 9.893, "c": 6.282, "beta": 126.71}, "sites": [["Ag", "4e", 0, 0.1277, 0.25], ["Ir", "4c", 0.25, 0.25, 0], ["F", "4e", 0, 0.6595, 0.25], ["F", "8f", 0.1422, 0.084, 0.0154], ["F", "8f", 0.25, 0.3068, 0.2933]], "relaxed_in": "r²SCAN", "starting_structure": "a guess, made by putting other elements into another crystal's structure, and relaxing or resizing it with learned potentials"}, "values": {"static_permittivity": 4.96, "electronic_permittivity": 2.88, "ionic_permittivity": 2.08, "refractive_index": 1.7, "principal_refractive_indices": [1.642, 1.694, 1.756], "birefringence": 0.115, "reflectance_below_the_gap": 0.067, "electronic_polarisability_Å3_per_formula_unit": 10.1, "static_permittivity_tensor": [[5.08, 0, -0.33], [0, 4.95, 0], [-0.33, 0, 4.86]], "electronic_permittivity_tensor": [[3.02, 0, -0.1], [0, 2.69, 0], [-0.1, 0, 2.93]], "born_charges_e": [{"site": "Ag", "mean": 1.34, "tensor": [[1.31, 0, -0.15], [0, 1.17, 0], [-0.18, 0, 1.55]]}, {"site": "Ir", "mean": 3.66, "tensor": [[3.9, 0.6, -0.4], [0.62, 3.54, 0.32], [-0.57, 0.16, 3.53]]}, {"site": "F1", "mean": -0.89, "tensor": [[-1.29, 0, -0.99], [0, -0.27, 0], [-1.04, 0, -1.11]]}, {"site": "F2", "mean": -1.03, "tensor": [[-0.97, -0.98, 0.12], [-0.67, -1.63, -0.06], [0.12, -0.06, -0.5]]}, {"site": "F3", "mean": -1.02, "tensor": [[-0.99, 0.14, 0.65], [0.08, -0.6, -0.35], [0.77, -0.52, -1.49]]}], "infrared_active_frequencies_cm-1": [72, 79, 96, 102, 116, 164, 191, 210, 235, 241, 255, 268, 273, 289, 300, 472, 548, 550, 553, 560, 565], "permittivity_that_each_adds": [0.44, 0.16, 0.01, 0.24, 0.28, 0.01, 0.03, 0.09, 0.0, 0.03, 0.03, 0.03, 0.04, 0.0, 0.0, 0.01, 0.03, 0.09, 0.25, 0.23, 0.1], "other_optical_frequencies_cm-1": [40, 67, 75, 93, 108, 114, 129, 135, 165, 187, 241, 246, 358, 563, 569, 576, 593, 598], "highest_polar_longitudinal_frequency_cm-1": 633}, "ground_state": {"method": "r²SCAN", "program": "dft", "energy_above_hull_meV_per_atom": 0, "magnetic_order": "antiferromagnetic", "kind_of_order_is_decided_in_this_method": false}, "notes_on_the_results": {"notes": ["Of the 2.08 that the ions add to the mean permittivity, 0.44 comes from the vibration at 72 cm⁻¹ (kinetic energy 71% Ag, 19% Ir and 11% F), 0.28 from that at 116 cm⁻¹ (62% Ag and 28% Ir) and 0.25 from that at 553 cm⁻¹ (83% F and 17% Ir). The polar vibrations' mean frequency, weighted by what each adds and taken over inverse squares, is 114 cm⁻¹.", "The lowest optical vibration's kinetic energy is 65% F and 35% Ag, and the highest one's 100% F.", "Where the gap without exact exchange is narrow or closed, as it is here, HSE06's electronic permittivity can be far off.", "The structure's symmetry forbids piezoelectricity.", "For comparison, the crystal was relaxed again and calculated wholly in PBEsol, with a U of 2.5 eV on Ir. Its volume there is 0.6% larger. Its gap on the k-mesh is then 0.58 eV. That gives a mean electronic permittivity of 5.54 and a static one of 7.87, with the lowest vibration at 33 cm⁻¹. That relaxation, and any run in PBEsol with phonons or Berry phases, count in this record's times, but not in its values.", "The remaining notes are on the crystal's structure and ground state.", "The magnetic order is undecided, since the lowest states are too close to rank with confidence.", "Without a U, the gap in r²SCAN of a compound with moments on an open d shell can be several times too narrow."]}, "run_times": {"this_property": ["r²SCAN finite-difference Γ-point phonons with their ground state (28 atoms, 84 k-points, spin-polarised): 17 min on 16 vCPUs (AMD EPYC).", "r²SCAN single point with Berry-phase polarisation, 22 runs (28 atoms, 144 k-points, spin-polarised): 29 s to 3.3 min each on 16 vCPUs (AMD EPYC), summing to 59 min.", "HSE06 single point (28 atoms, 24 k-points, spin-polarised): 87 s on 16 vCPUs (AMD EPYC).", "HSE06 DFPT permittivity and Born charges with their ground state (28 atoms, 24 k-points, further k-points of its own for the field's response, spin-polarised): 19 min on 32 vCPUs (AMD EPYC).", "PBEsol+U single point, 2 runs (28 atoms, 24 k-points, spin-polarised): 19 s each on 4 vCPUs (AMD EPYC).", "PBEsol+U single point (28 atoms, 96 k-points, spin-polarised): 21 s on 16 vCPUs (AMD EPYC).", "PBEsol+U search for the lowest filling of the orbitals (28 atoms, 6 k-points, spin-polarised, light settings): 82 s on 4 vCPUs (AMD EPYC).", "PBEsol+U relaxation, 2 runs (28 atoms, spin-polarised): 22 s (84 k-points, 2 steps) and 51 s (40 k-points, 8 steps) on 16 vCPUs (AMD EPYC).", "PBEsol+U single point with band energies, 2 runs (28 atoms, 84 k-points, spin-polarised): 32 s (bands at 56 k-points) and 47 s (bands at 123 k-points) on 16 vCPUs (AMD EPYC).", "PBEsol+U DFPT Γ-point phonons, permittivity and Born charges with their ground state (28 atoms, 84 k-points, further k-points of its own for the field's response, spin-polarised): 9.1 min on 16 vCPUs (AMD EPYC).", "Together these used 34 vCPU-hours."]}}